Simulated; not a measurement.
{"material": "amorphous SiO₂/largely crystalline HfO₂ with an oxide layer of 75% Sn and 25% Y", "family": "dipole layers between amorphous silica and largely crystalline hafnia", "design": {"dopant": "Sn", "codopant": "Y", "share": 25}, "added_cations_1e14_per_cm2": {"Sn": 5.44, "Y": 1.81}, "method": "Learned potentials made this structure. NEP89 quenched the two films, and PET-MAD relaxed them, and then, with every mass set to 25 u, melted the middle of the stack at 5000 K, held it at 3200 K for 4.5 ps, cooled it to 1400 K in 9 ps and then to 100 K, and relaxed it. r²SCAN at 500 eV (PAW, Γ point, dipole correction) then relaxed it for up to 12 steps, towards 0.12 eV/Å. Atoms tagged 0 stayed where the potentials put them, and those tagged 2 moved as one body. The undoped stacks' and crystalline oxides' values were calculated beforehand in the DFT code, with the same PAW files. A threshold shift is the vacuum step of a blank, which is the same stack with a layer of HfO₂, less this stack's.", "check_against_measurements": "This method missed its check: for six elements, differences between mean shifts were 0.32 V off, where 0.25 was allowed and predicting no change gives 0.44. That supports a large change's direction, and not its size. The other quantities are unchecked. No measured shift was compared for Sn. Measured with Y alone, in other stacks: −0.14 V for 0.1 nm of its oxide, and −0.22 V for 0.7 nm (Zheng et al., IEEE Transactions on Electron Devices, 2022).", "limits": "There is no silicon channel, gate metal or fixed charge, and the layer was put at the interface by hand. The potentials have no explicit long-range electrostatics. PET-MAD's energies favour large dipoles more than r²SCAN's do, so it probably exaggerates differences between layers. The slab's free faces can set its gap. The melt's height is fixed by an assumed volume for each oxide, which the added thickness mostly repeats.", "note": "This is one small glass. Its step scatters from glass to glass by 0.6 to 1.2 V, depending on the layer, so only the mean of many is a prediction. A state's shares are as the DFT code divides it among the atoms, and another division would give other shares.", "zero_of_the_shifts": "The blank only adds HfO₂ to HfO₂, which should shift nothing, yet its vacuum step lies 0.26 ± 0.05 V from that of the stack with no layer, for an unknown cause. So the zero of these shifts is unsure by about that much, and those from the blank were mostly more negative than the measured ones. This layer's mean shift is negative from the blank and positive from the stack with no layer, so the calculation doesn't show which way it moves a threshold.", "threshold_shift_of_all_cells_V": {"mean": -0.056, "standard_error": 0.067, "cells": 123, "mean_from_the_stack_with_no_layer": 0.187}, "r2SCAN": {"vacuum_step_hafnia_less_silica_eV": -1.466, "slab_gap_eV": 3.224, "highest_filled_state_shares": {"O": 0.94, "Si": 0.02, "Hf": 0.04, "Sn": 0.0, "Y": 0.0}, "lowest_empty_state_shares": {"O": 0.58, "Si": 0.04, "Hf": 0.01, "Sn": 0.35, "Y": 0.02}, "threshold_shift_V": -0.122, "largest_force_left_eV_per_angstrom": 0.078, "dopants": {"Sn": {"effective_coordination_number": 4.83, "oxygen_bond_angstrom": 2.02, "share_of_its_oxygens_on_Si": 0.59, "share_of_its_oxygens_on_Hf": 0.41}, "Y": {"effective_coordination_number": 5.61, "oxygen_bond_angstrom": 2.278, "share_of_its_oxygens_on_Si": 0.5, "share_of_its_oxygens_on_Hf": 0.42}}, "Si_O_Si_bridges": 39, "oxygens_on_one_Si": 19, "O_O_bonds": 0}, "structure_from_the_learned_potentials": {"cell_angstrom": [10.5, 10.5, 29.0], "elements": "O Si O O Si O O O O O O O Si Si O O Si Si O O Si O O O O O O Si Si O Si Si O Si Si Si O Si O O O Si Si O O O O O Si Si O O Si Si O O O O O O Si O O O O Si O O O O Si O O O O Hf O O Hf O O O O O O O Hf O O O O O O Hf O O O O Hf O O O Hf Hf O O Hf Hf O O O O O O O O Hf O Hf O Hf Hf O Hf O Hf O Hf O Hf Hf O Hf O O Hf O Hf Hf O O Hf O Hf O O Sn Sn Sn Y Sn O O O O O Y O O O Sn O Sn O O O O", "tags": "11101010001001110000010010011111101100010101111100010010000101001011001012222211221111222121212211221211112221111112122212222121211121212221121111111111111111111111111", "positions_angstrom": [[4.994, 3.808, 9.896], [2.602, 6.75, 10.976], [0.592, 9.259, 12.117], [10.174, 3.996, 5.043], [6.3, 8.75, 15.208], [6.128, 1.006, 5.521], [5.48, 1.204, 9.956], [4.032, 7.667, 8.144], [0.287, 7.834, 7.359], [8.171, 8.088, 7.708], [4.682, 8.812, 14.788], [9.475, 1.37, 5.434], [5.433, 10.312, 6.415], [3.575, 4.384, 9.368], [9.626, 8.076, 14.209], [9.778, 8.79, 9.73], [9.619, 8.668, 8.108], [2.504, 10.096, 6.676], [2.319, 4.42, 5.421], [2.261, 8.677, 5.874], [0.765, 8.012, 5.814], [7.041, 6.821, 9.858], [1.303, 0.606, 6.304], [10.314, 9.224, 5.203], [8.312, 6.613, 12.187], [5.412, 8.695, 6.097], [7.575, 3.194, 5.345], [5.832, 3.948, 11.28], [4.773, 0.146, 10.9], [10.085, 3.969, 9.61], [7.246, 5.915, 11.198], [9.877, 9.678, 11.126], [3.565, 5.869, 10.008], [4.936, 7.294, 6.84], [5.309, 2.108, 15.892], [1.651, 4.161, 11.438], [6.409, 2.52, 7.647], [6.594, 1.3, 8.708], [6.242, 6.45, 7.287], [2.296, 3.614, 10.026], [8.523, 5.543, 8.266], [8.403, 7.973, 13.133], [10.264, 0.127, 6.088], [7.964, 1.486, 9.464], [3.424, 0.584, 11.783], [2.114, 7.944, 9.991], [7.47, 4.25, 10.818], [5.805, 5.497, 11.876], [9.132, 2.937, 5.751], [0.816, 5.0, 5.675], [6.099, 10.469, 7.898], [2.87, 3.978, 12.519], [6.217, 2.586, 6.022], [9.75, 4.507, 8.14], [3.417, 7.391, 12.213], [9.269, 3.171, 7.355], [0.504, 5.069, 7.273], [4.152, 6.164, 5.963], [0.719, 6.55, 5.111], [4.331, 9.317, 10.115], [3.755, 4.588, 6.194], [0.342, 3.36, 11.939], [2.544, 9.824, 8.269], [3.454, 4.271, 7.758], [8.504, 9.265, 12.064], [7.463, 6.754, 8.28], [5.498, 2.719, 12.262], [7.015, 7.911, 13.99], [3.888, 0.28, 6.274], [4.923, 3.544, 5.695], [3.243, 8.669, 9.114], [9.679, 10.195, 7.55], [1.513, 7.605, 20.222], [2.814, 2.404, 21.937], [0.088, 2.396, 22.132], [4.218, 7.646, 22.427], [2.846, 0.647, 23.888], [8.098, 0.648, 23.889], [10.299, 2.36, 13.697], [8.532, 3.558, 18.047], [0.082, 5.892, 22.136], [8.092, 4.147, 23.903], [1.364, 4.128, 20.119], [3.673, 2.457, 18.517], [4.4, 9.385, 18.374], [4.767, 3.592, 16.362], [9.465, 4.143, 22.428], [2.842, 4.144, 23.898], [0.407, 0.641, 23.947], [9.095, 4.173, 20.28], [2.805, 5.89, 21.94], [9.278, 0.712, 20.333], [8.055, 5.89, 21.942], [7.998, 6.053, 19.794], [8.065, 2.406, 21.942], [0.089, 9.391, 22.128], [9.689, 9.245, 18.346], [4.085, 7.553, 20.222], [1.556, 2.395, 23.52], [8.095, 7.644, 23.893], [1.912, 8.66, 17.952], [5.653, 7.65, 23.957], [5.367, 7.438, 18.405], [10.446, 4.292, 18.636], [6.903, 10.223, 15.169], [0.744, 2.459, 18.288], [4.218, 4.147, 22.427], [6.807, 2.398, 23.524], [5.334, 9.395, 22.136], [4.368, 0.862, 16.678], [1.52, 0.364, 19.425], [6.415, 5.571, 18.693], [9.334, 7.644, 20.329], [3.969, 4.3, 20.257], [6.932, 7.898, 19.588], [0.403, 7.644, 23.952], [4.98, 4.093, 18.329], [5.658, 0.647, 23.95], [9.47, 7.642, 22.424], [5.651, 4.147, 23.956], [8.271, 9.475, 19.823], [4.224, 0.649, 22.424], [2.843, 7.643, 23.895], [6.802, 5.896, 23.528], [5.339, 2.399, 22.135], [7.987, 2.251, 19.629], [5.331, 5.898, 22.141], [2.819, 9.237, 19.773], [2.812, 9.394, 21.939], [2.682, 5.832, 19.817], [0.295, 7.564, 18.664], [0.938, 10.418, 16.11], [1.555, 9.391, 23.52], [3.974, 5.93, 18.164], [8.064, 9.394, 21.94], [2.29, 2.29, 19.859], [0.401, 4.142, 23.954], [9.475, 0.643, 22.422], [6.805, 9.395, 23.522], [3.886, 0.61, 20.313], [6.818, 2.506, 15.0], [1.551, 5.891, 23.524], [8.814, 1.086, 17.726], [5.112, 0.908, 18.626], [1.386, 5.773, 11.406], [6.846, 0.338, 19.51], [8.219, 2.458, 16.401], [9.181, 2.542, 10.647], [3.831, 9.106, 13.003], [3.087, 9.677, 16.299], [0.198, 0.486, 17.864], [9.481, 0.592, 14.116], [8.533, 2.4, 12.527], [1.29, 5.794, 18.227], [5.58, 10.028, 12.211], [1.677, 1.692, 13.815], [7.024, 0.993, 13.384], [4.698, 1.499, 14.405], [9.327, 6.1, 18.326], [9.76, 3.197, 15.398], [3.47, 2.209, 13.068], [2.295, 9.274, 14.252], [0.35, 9.662, 14.097], [6.374, 1.908, 17.267], [10.064, 0.756, 10.882], [6.166, 7.992, 16.654], [6.132, 2.856, 19.557]]}, "structure_after_r2SCAN": {"cell_angstrom": [10.5, 10.5, 29.0], "elements": "O Si O O Si O O O O O O O Si Si O O Si Si O O Si O O O O O O Si Si O Si Si O Si Si Si O Si O O O Si Si O O O O O Si Si O O Si Si O O O O O O Si O O O O Si O O O O Si O O O O Hf O O Hf O O O O O O O Hf O O O O O O Hf O O O O Hf O O O Hf Hf O O Hf Hf O O O O O O O O Hf O Hf O Hf Hf O Hf O Hf O Hf O Hf Hf O Hf O O Hf O Hf Hf O O Hf O Hf O O Sn Sn Sn Y Sn O O O O O Y O O O Sn O Sn O O O O", "tags": "11101010001001110000010010011111101100010101111100010010000101001011001012222211221111222121212211221211112221111112122212222121211121212221121111111111111111111111111", "positions_angstrom": [[5.02, 3.782, 9.895], [2.652, 6.713, 10.966], [0.714, 9.22, 12.068], [10.174, 3.996, 5.043], [6.49, 8.33, 15.107], [6.128, 1.006, 5.521], [5.511, 1.199, 9.965], [4.032, 7.667, 8.144], [0.287, 7.834, 7.359], [8.171, 8.088, 7.708], [4.879, 8.434, 14.675], [9.475, 1.37, 5.434], [5.433, 10.312, 6.415], [3.596, 4.347, 9.366], [9.855, 7.852, 14.066], [9.817, 8.749, 9.722], [9.619, 8.668, 8.108], [2.504, 10.096, 6.676], [2.319, 4.42, 5.421], [2.261, 8.677, 5.874], [0.765, 8.012, 5.814], [7.044, 6.773, 9.856], [1.303, 0.606, 6.304], [10.314, 9.224, 5.203], [8.529, 6.444, 12.018], [5.412, 8.695, 6.097], [7.575, 3.194, 5.345], [5.841, 3.902, 11.294], [4.848, 0.08, 10.866], [10.085, 3.947, 9.607], [7.326, 5.811, 11.143], [9.977, 9.622, 11.107], [3.587, 5.835, 9.978], [4.936, 7.294, 6.84], [5.453, 1.67, 15.764], [1.709, 4.105, 11.488], [6.409, 2.52, 7.647], [6.594, 1.3, 8.708], [6.242, 6.45, 7.287], [2.34, 3.574, 10.064], [8.523, 5.543, 8.266], [8.611, 7.741, 13.035], [10.264, 0.127, 6.088], [7.985, 1.443, 9.447], [3.545, 0.481, 11.796], [2.133, 7.907, 9.994], [7.493, 4.134, 10.798], [5.898, 5.455, 11.874], [9.132, 2.937, 5.751], [0.816, 5.0, 5.675], [6.099, 10.469, 7.898], [2.88, 3.867, 12.6], [6.217, 2.586, 6.022], [9.75, 4.507, 8.14], [3.537, 7.33, 12.157], [9.269, 3.171, 7.355], [0.504, 5.069, 7.273], [4.152, 6.164, 5.963], [0.719, 6.55, 5.111], [4.372, 9.287, 10.058], [3.755, 4.588, 6.194], [0.371, 3.311, 11.936], [2.544, 9.824, 8.269], [3.454, 4.271, 7.758], [8.623, 9.138, 12.076], [7.463, 6.754, 8.28], [5.465, 2.714, 12.293], [7.221, 7.56, 13.857], [3.888, 0.28, 6.274], [4.923, 3.544, 5.695], [3.237, 8.659, 9.107], [9.679, 10.195, 7.55], [1.834, 7.037, 20.092], [3.15, 1.823, 21.794], [0.425, 1.815, 21.989], [4.555, 7.064, 22.285], [3.183, 0.066, 23.746], [8.434, 0.067, 23.746], [10.398, 2.202, 13.643], [8.804, 3.033, 17.987], [0.418, 5.311, 21.994], [8.428, 3.566, 23.76], [1.698, 3.561, 19.956], [3.962, 1.88, 18.407], [4.69, 8.833, 18.245], [4.82, 3.115, 16.208], [9.801, 3.562, 22.285], [3.178, 3.563, 23.755], [0.744, 0.06, 23.804], [9.451, 3.615, 20.161], [3.142, 5.309, 21.797], [9.612, 0.123, 20.156], [8.392, 5.309, 21.799], [8.307, 5.462, 19.636], [8.401, 1.825, 21.799], [0.425, 8.81, 21.986], [9.952, 8.676, 18.213], [4.411, 6.983, 20.076], [1.892, 1.814, 23.377], [8.431, 7.062, 23.75], [2.204, 8.092, 17.814], [5.99, 7.069, 23.814], [5.651, 6.857, 18.253], [10.759, 3.736, 18.482], [7.125, 9.791, 15.107], [1.001, 1.878, 18.188], [4.554, 3.566, 22.284], [7.143, 1.817, 23.382], [5.671, 8.814, 21.993], [4.757, 0.297, 16.56], [1.827, -0.211, 19.279], [6.725, 5.004, 18.521], [9.646, 7.06, 20.189], [4.314, 3.735, 20.118], [7.241, 7.308, 19.421], [0.74, 7.063, 23.809], [5.32, 3.484, 18.189], [5.994, 0.066, 23.807], [9.806, 7.06, 22.282], [5.987, 3.566, 23.813], [8.545, 8.877, 19.696], [4.56, 0.067, 22.281], [3.179, 7.062, 23.752], [7.138, 5.315, 23.385], [5.676, 1.818, 21.992], [8.291, 1.71, 19.547], [5.668, 5.317, 21.998], [3.13, 8.662, 19.635], [3.149, 8.813, 21.796], [3.015, 5.254, 19.668], [0.606, 6.995, 18.545], [1.129, 9.96, 16.061], [1.891, 8.81, 23.377], [4.281, 5.354, 18.026], [8.401, 8.813, 21.797], [2.586, 1.712, 19.735], [0.737, 3.561, 23.811], [9.811, 0.062, 22.279], [7.141, 8.814, 23.379], [4.201, 0.03, 20.177], [6.976, 1.983, 14.931], [1.887, 5.31, 23.381], [9.001, 0.572, 17.553], [5.423, 0.348, 18.52], [1.468, 5.722, 11.46], [7.16, -0.232, 19.345], [8.403, 2.011, 16.314], [9.194, 2.507, 10.636], [4.031, 9.013, 12.954], [3.305, 9.207, 16.216], [0.369, -0.044, 17.828], [9.62, 0.404, 14.13], [8.597, 2.217, 12.518], [1.597, 5.243, 18.1], [5.734, 9.881, 12.091], [1.757, 1.533, 13.754], [7.353, 0.527, 13.301], [4.739, 1.125, 14.312], [9.63, 5.542, 18.18], [9.879, 2.958, 15.384], [3.576, 2.101, 13.081], [2.49, 9.123, 14.165], [0.534, 9.49, 14.064], [6.497, 1.721, 17.242], [10.092, 0.706, 10.877], [6.389, 7.478, 16.494], [6.452, 2.289, 19.549]]}, "run_times": ["melt and quench of 2 cells with the learned potential PET-MAD, 64 runs (167 atoms): 2,192 to 5,399 s each on 4 vCPUs (AMD EPYC, Intel Xeon).", "r²SCAN relaxation, 127 runs (167 atoms): 117 to 1,279 s each on 16 vCPUs (AMD EPYC, Intel Xeon).", "HSE06 single point, 4 runs (167 atoms): 496 to 995 s each on 16 vCPUs (AMD EPYC, Intel Xeon)."]}